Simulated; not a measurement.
{"formula": "PbMnO3", "space_group": "P2/c", "property": "magnetic moments under pressure", "method": {"name": "r²SCAN+U+rVV10 (U = 1.7 eV on Mn), from cells of slightly less and more volume with the shape and atoms relaxed, at 0 K", "program": "dft", "known_error": "In our tests of r²SCAN on three strongly magnetic metals, the net moment's fall with pressure was within 12% of the measured one in two of them, but three times too small in YFe₂, and in 29 crystals whose d ln m/d ln V was 1 or more, another meta-GGA found no magnetic order in half, and typically differed by a factor of two in the rest."}, "notes": ["Its molecules, chains or layers are only weakly bound to one another, so the modulus, and any slope per GPa, is rough.", "The values leave out spin–orbit coupling.", "The remaining notes are on the crystal's structure and ground state.", "r²SCAN+U+rVV10 can choose the wrong magnetic order, or give one to a crystal that really has none."], "caution": "Some of these results are doubtful; see the notes after them.", "values": {"log_moment_slope_with_log_volume": -0.35, "hydrostatic_bulk_modulus_GPa": 33.5}, "structure": {"cell": {"a": 9.96, "b": 5.699, "c": 5.247, "beta": 80.08}, "sites": [["Pb", "4g", 0.3742, 0.25, 0.541], ["Mn", "2e", 0, 0.1255, 0.25], ["Mn", "2e", 0, 0.6252, 0.25], ["O", "2f", 0.5, 0.0024, 0.25], ["O", "2f", 0.5, 0.5023, 0.25], ["O", "4g", 0.0965, 0.1231, 0.8882], ["O", "4g", 0.0972, 0.3756, 0.3795]], "relaxed_in": "r²SCAN+U+rVV10 (U = 1.7 eV on Mn)", "starting_structure": "a calculated one from the Materials Project"}, "ground_state": {"method": "r²SCAN+U+rVV10", "program": "dft", "energy_above_hull_meV_per_atom": 127, "magnetic_order": "ferromagnetic"}, "notes_on_the_results": {"notes": ["With 2% less and more volume (steps of 0.02 in ln V), and the shape and atoms relaxed, in the same magnetic order, the pressure changes by +0.74 and −0.60 GPa, which is a bulk modulus of 33.5 GPa. Each 1% of volume changes a by 0.96%, b by 0.06% and c by −0.03%, and the angles too.", "The integral of the spin density's size, which is 0.76 μB per atom, changes by +0.59% when squeezed and by −0.81% when stretched, so d ln m/d ln V is −0.35. The net moment changes by +0.013 and −0.002 μB per formula unit.", "Its elastic constants didn't settle whether the structure is mechanically stable, and these results are for it with its symmetry kept.", "The remaining notes are on the crystal's structure and ground state.", "The crystal lies 127 meV per atom above another structure of this formula, one from Alexandria in space group R-3.", "The crystal comes out as a metal with its U, which suits insulators: a U favours moments, and an order of charges or orbitals that would open a gap can be missed."]}, "run_times": {"this_property": ["r²SCAN+U+rVV10 relaxation in a fixed cell, 7 runs (20 atoms, 320 k-points, spin-polarised): from 1.8 min (3 steps) to 4.0 min (5 steps) on 16 vCPUs, summing to 20 min."]}}